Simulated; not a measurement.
{"formula": "Li3LuBr6", "space_group": "C2", "property": "electric field gradients and quadrupole couplings", "method": {"name": "r²SCAN+rVV10", "program": "dft", "known_error": "In our tests on 74 crystals, 83 quadrupole couplings of various elements lay typically 10% from the measured ones, and within 25% four times in five, though small ones can be far off."}, "notes": ["The gradients are for atoms at rest. Vzz is the tensor's principal value of largest size. A coupling is the size of eQVzz/h, for the isotope's tabulated quadrupole moment Q (Stone, IAEA, INDC(NDS)-0833, 2021). A site's number counts its element's sites in the structure's order.", "Spin–orbit coupling is left out, which can move the gradients at and beside Lu. In our tests it moved some heavy elements' by next to nothing, and Bi's in Bi₂Se₃ by over half.", "The remaining notes are on the crystal's structure and ground state.", "The gap of a halide in r²SCAN+rVV10 is typically 25 to 35% too narrow, by our tests."], "caution": "Some of these results are doubtful; see the notes after them.", "structure": {"cell": {"a": 6.766, "b": 11.685, "c": 6.739, "beta": 109.75}, "sites": [["Li", "2a", 0, 0, 0], ["Li", "2a", 0, 0.3388, 0], ["Li", "2b", 0, 0.5057, 0.5], ["Lu", "2a", 0, 0.6694, 0], ["Br", "4c", 0.241, 0.502, 0.2509], ["Br", "4c", 0.2505, 0.8371, 0.2396], ["Br", "4c", 0.2484, 0.164, 0.2426]], "relaxed_in": "r²SCAN+rVV10", "starting_structure": "a calculated one, made by putting other elements into a structure from the Materials Project or the Crystallography Open Database and relaxing it with the learned potential PET-OMat"}, "values": {"sites": {"Li1": {"Vzz_1e21_V_per_m2": 0.052, "asymmetry": 0.08, "isotope": "7Li", "quadrupole_coupling_size_MHz": 0.051, "highest_NQR_line_MHz": 0.025}, "Li2": {"Vzz_1e21_V_per_m2": -0.023, "asymmetry": 0.35, "isotope": "7Li", "quadrupole_coupling_size_MHz": 0.022, "highest_NQR_line_MHz": 0.011}, "Li3": {"Vzz_1e21_V_per_m2": -0.029, "asymmetry": 0.07, "isotope": "7Li", "quadrupole_coupling_size_MHz": 0.028, "highest_NQR_line_MHz": 0.014}, "Lu": {"Vzz_1e21_V_per_m2": 2.03, "asymmetry": 0.92, "isotope": "175Lu", "quadrupole_coupling_size_MHz": 171, "highest_NQR_line_MHz": 33.4}, "Br1": {"Vzz_1e21_V_per_m2": -6.14, "asymmetry": 0.51, "Vzz_axis": "towards a neighbouring Li", "isotope": "79Br", "quadrupole_coupling_size_MHz": 45.9, "highest_NQR_line_MHz": 23.9}, "Br2": {"Vzz_1e21_V_per_m2": 10.3, "asymmetry": 0.12, "Vzz_axis": "along its bonds to Li and Lu", "isotope": "79Br", "quadrupole_coupling_size_MHz": 76.8, "highest_NQR_line_MHz": 38.5}, "Br3": {"Vzz_1e21_V_per_m2": -5.36, "asymmetry": 0.52, "Vzz_axis": "towards a neighbouring Li", "isotope": "79Br", "quadrupole_coupling_size_MHz": 40.0, "highest_NQR_line_MHz": 20.9}}}, "ground_state": {"method": "r²SCAN+rVV10", "program": "dft", "energy_above_hull_meV_per_atom": 1, "magnetic_order": "none"}, "notes_on_the_results": {"notes": ["By Löwdin's projections, Br1's p orbital along the axis of Vzz holds 1.88 electrons, and the two across it 1.83 each on average; Br2's p orbital along the axis of Vzz holds 1.79 electrons, and the two across it 1.88 each on average; Br3's p orbital along the axis of Vzz holds 1.88 electrons, and the two across it 1.83 each on average. These counts move charge from anions to cations, so they compare only between sites with like neighbours, and to about 0.03 electron. In our tests an imbalance of under 0.2 electron followed the gradient poorly.", "Where the asymmetry is near 1, Vzz's sign and axis say little."]}, "run_times": {"this_property": ["r²SCAN+rVV10 single point with electric field gradients (10 atoms, 180 k-points): 9 s on 16 vCPUs (AMD EPYC).", "r²SCAN+rVV10 single point (10 atoms, 180 k-points): 18 s on 16 vCPUs (Intel Xeon).", "Together these used 7.2 vCPU-minutes."]}}